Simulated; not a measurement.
{"formula": "TiCoSb", "space_group": "F-43m", "property": "the elastic constants, and the bulk, shear and Young's moduli", "method": {"name": "small strains, starting from the crystal as relaxed in r²SCAN+rVV10", "program": "our DFT code", "run_in": "r²SCAN+rVV10", "as_run": ["Our DFT code strained the relaxed crystal, in r²SCAN+rVV10."], "in_general": "The cell is strained slightly along each independent direction, its atoms are relaxed, and the elastic constants are read from the stresses, in the ground state's own method and magnetic order. The moduli are Hill's means for a dense polycrystal at 0 K. They say how a perfect crystal gives at first, and nothing of when it yields or breaks. Our DFT code, VASP or ABINIT gives the forces and stresses, and our own scripts fit the constants to them. Outside our DFT code they also relax the atoms, and they correct VASP's stress for its cutoff."}, "notes": ["Our DFT code strained the relaxed crystal, in r²SCAN+rVV10."], "structure": {"cell": {"a": 5.836}, "sites": [["Ti", "4a", 0, 0, 0], ["Co", "4c", 0.25, 0.25, 0.25], ["Sb", "4b", 0.5, 0.5, 0.5]], "relaxed_in": "r²SCAN+rVV10", "starting_structure": "a calculated one from the Materials Project"}, "values": {"bulk_modulus_in_GPa": 159, "shear_modulus_in_GPa": 87, "Young's_modulus_in_GPa": 220}, "notes_on_the_results": {"notes": ["Elastic constants in GPa (atoms relaxed under strains of about 1%): C₁₁ = 297, C₁₂ = 89.5, C₄₄ = 77.1.", "A polycrystal, by Hill's mean: bulk modulus 159 GPa, shear modulus 86.8 GPa, Young's modulus 220 GPa, Poisson's ratio 0.27."]}, "run_times": {"this_calculation": ["Our DFT code, r²SCAN+rVV10 relaxation in a fixed cell for the elastic constants, 2 runs (3 atoms, 7×7×7 k-mesh, 3 steps): 8 s each on 4 vCPUs (AMD EPYC)."]}}